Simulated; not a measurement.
{"series": "Ions by the loss of L from RhCpL (L neutral), in the gas", "what_changes": "the ligand L", "about": "These values are gathered from the members' own records, and the series may have further members that aren't given here. A pair of members is compared in the methods that have both. The methods disagree on it if two put it in opposite orders, each by more than any stated margin, and it's otherwise too close to tell if one is within that margin. Signs are counted likewise. A percentage is null where the mean size is within the margin. Agreement between methods doesn't show that they're right.", "quantities": [{"quantity": "the threshold at 0 K of dissociative ionisation, in eV", "methods_and_checks": ["A threshold is the least energy that an electron has to bring for the parts at rest, with no barrier or resonance calculated, and a negative one means that the step gives out energy. Single points in PySCF, in a triple-zeta basis with diffuse functions (quadruple zeta for CCSD(T)), on ωB97X-D3(BJ) structures, with a shared spin–orbit shift and, unless the value is vertical, zero-point energy. A member may never have been made. Each ion has the lowest form that any start reached. Other isomers weren't searched for, and may lie lower. The check that follows covers only the members that are marked as within it. On 16 measured thresholds of dissociative ionisation (of halomethanes, three hydrides and three carbonyls), ωB97M-V is off by a mean of 0.25 eV (2.1%), which passes the limit of 3% that was set beforehand, as do its trends."], "members": [{"member": "e⁻ + RhCp(cod) → RhCp⁺ + cod + 2 e⁻ (L = cod, 1,5-cyclooctadiene)", "ωB97M-V": 9.94, "PBE0-D3(BJ)": 10.16, "r²SCAN-D4": 10.4, "B2GP-PLYP-D3(BJ)": 10.62}, {"member": "e⁻ + RhCp(chd) → RhCp⁺ + chd + 2 e⁻ (L = chd, 1,3-cyclohexadiene)", "ωB97M-V": 9.68, "PBE0-D3(BJ)": 9.88, "r²SCAN-D4": 10.07, "B2GP-PLYP-D3(BJ)": 10.31}, {"member": "e⁻ + RhCp(C4H6) → RhCp⁺ + 1,3-C4H6 + 2 e⁻ (L = C4H6, butadiene)", "ωB97M-V": 9.62, "PBE0-D3(BJ)": 9.82, "r²SCAN-D4": 10.01, "B2GP-PLYP-D3(BJ)": 10.18}, {"member": "e⁻ + RhCp(C2H4) → RhCp⁺ + C2H4 + 2 e⁻ (L = C2H4, ethylene)", "ωB97M-V": 8.22, "PBE0-D3(BJ)": 8.39, "r²SCAN-D4": 8.55, "B2GP-PLYP-D3(BJ)": 8.55, "CCSD(T)": 8.46}, {"member": "e⁻ + RhCp(vtms) → RhCp⁺ + SiMe3(vinyl) + 2 e⁻ (L = vtms, vinyltrimethylsilane)", "note": "RhCp(vtms) has 1 further Rh–C contact at a bonding distance (2.47 Å) and 1 further Rh–H contact at a bonding distance (1.88 Å).", "ωB97M-V": 8.67, "PBE0-D3(BJ)": 8.84, "r²SCAN-D4": 9.01, "B2GP-PLYP-D3(BJ)": 9.12}, {"member": "e⁻ + RhCp(C2Me2) → RhCp⁺ + MeC≡CMe + 2 e⁻ (L = C2Me2, 2-butyne)", "ωB97M-V": 8.86, "PBE0-D3(BJ)": 9.13, "r²SCAN-D4": 9.37, "B2GP-PLYP-D3(BJ)": 9.4}, {"member": "e⁻ + RhCp(CO) → RhCp⁺ + CO + 2 e⁻ (L = CO, carbonyl)", "note": "The methods disagree on the spin of RhCp(CO): the triplet is lower in r²SCAN-D4, by up to 0.03 eV. The relaxed RhCp(CO) is taken as the singlet in every method.", "ωB97M-V": 8.26, "PBE0-D3(BJ)": 8.56, "r²SCAN-D4": 8.81, "B2GP-PLYP-D3(BJ)": 8.71, "CCSD(T)": 8.5}, {"member": "e⁻ + RhCp(N2) → RhCp⁺ + N2 + 2 e⁻ (L = N2, dinitrogen)", "note": "The singlet of RhCp(N2) lies too close to its triplet to be sure of its spin.", "ωB97M-V": 7.2, "PBE0-D3(BJ)": 7.46, "r²SCAN-D4": 7.7, "B2GP-PLYP-D3(BJ)": 7.34, "CCSD(T)": 7.31}, {"member": "e⁻ + RhCp(CNMe) → RhCp⁺ + CNMe + 2 e⁻ (L = CNMe, methyl isocyanide)", "note": "The singlet of RhCp(CNMe) lies too close to its triplet to be sure of its spin.", "ωB97M-V": 8.24, "PBE0-D3(BJ)": 8.53, "r²SCAN-D4": 8.75, "B2GP-PLYP-D3(BJ)": 8.45}, {"member": "e⁻ + RhCp(PF3) → RhCp⁺ + PF3 + 2 e⁻ (L = PF3, trifluorophosphine)", "note": "The methods disagree on the spin of RhCp(PF3): the triplet is lower in PBE0-D3(BJ) and r²SCAN-D4, by up to 0.07 eV. The relaxed RhCp(PF3) is taken as the singlet in every method.", "ωB97M-V": 8.32, "PBE0-D3(BJ)": 8.47, "r²SCAN-D4": 8.65, "B2GP-PLYP-D3(BJ)": 8.72}, {"member": "e⁻ + RhCp(PH3) → RhCp⁺ + PH3 + 2 e⁻ (L = PH3, phosphine)", "note": "The singlet of RhCp(PH3) lies too close to its triplet to be sure of its spin.", "ωB97M-V": 7.96, "PBE0-D3(BJ)": 8.15, "r²SCAN-D4": 8.29, "B2GP-PLYP-D3(BJ)": 8.12, "CCSD(T)": 8.09}, {"member": "e⁻ + RhCp(PMe3) → RhCp⁺ + PMe3 + 2 e⁻ (L = PMe3, trimethylphosphine)", "note": "The singlet of RhCp(PMe3) lies too close to its triplet to be sure of its spin.", "ωB97M-V": 8.39, "PBE0-D3(BJ)": 8.56, "r²SCAN-D4": 8.71, "B2GP-PLYP-D3(BJ)": 8.56}, {"member": "e⁻ + RhCp(NH3) → RhCp⁺ + NH3 + 2 e⁻ (L = NH3, ammine)", "ωB97M-V": 7.55, "PBE0-D3(BJ)": 7.59, "r²SCAN-D4": 7.66, "B2GP-PLYP-D3(BJ)": 7.52, "CCSD(T)": 7.61}, {"member": "e⁻ + RhCp(NMe3) → RhCp⁺ + NMe3 + 2 e⁻ (L = NMe3, trimethylamine)", "ωB97M-V": 7.67, "PBE0-D3(BJ)": 7.67, "r²SCAN-D4": 7.78, "B2GP-PLYP-D3(BJ)": 7.69}, {"member": "e⁻ + RhCp(py) → RhCp⁺ + pyridine + 2 e⁻ (L = py, pyridine)", "note": "RhCp(py) has 4 further Rh–C contacts at a bonding distance (2.09, 2.10, 2.12 Å).", "ωB97M-V": 8.45, "PBE0-D3(BJ)": 8.58, "r²SCAN-D4": 8.77, "B2GP-PLYP-D3(BJ)": 8.99}, {"member": "e⁻ + RhCp(NCMe) → RhCp⁺ + MeCN + 2 e⁻ (L = NCMe, acetonitrile)", "note": "RhCp(NCMe) has 1 further Rh–C contact at a bonding distance (1.96 Å).", "ωB97M-V": 7.88, "PBE0-D3(BJ)": 8.13, "r²SCAN-D4": 8.4, "B2GP-PLYP-D3(BJ)": 8.34}, {"member": "e⁻ + RhCp(OH2) → RhCp⁺ + H2O + 2 e⁻ (L = OH2, aqua)", "ωB97M-V": 7.1, "PBE0-D3(BJ)": 7.08, "r²SCAN-D4": 7.16, "B2GP-PLYP-D3(BJ)": 7.0, "CCSD(T)": 7.09}, {"member": "e⁻ + RhCp(thf) → RhCp⁺ + THF + 2 e⁻ (L = thf, tetrahydrofuran)", "ωB97M-V": 7.32, "PBE0-D3(BJ)": 7.27, "r²SCAN-D4": 7.38, "B2GP-PLYP-D3(BJ)": 7.27}, {"member": "e⁻ + RhCp(SMe2) → RhCp⁺ + Me2S + 2 e⁻ (L = SMe2, dimethyl sulfide)", "note": "The methods disagree on the spin of RhCp(SMe2): the singlet is lower in B2GP-PLYP-D3(BJ), by up to 0.13 eV. The relaxed RhCp(SMe2) is taken as the triplet in every method.", "ωB97M-V": 7.78, "PBE0-D3(BJ)": 7.91, "r²SCAN-D4": 8.04, "B2GP-PLYP-D3(BJ)": 7.87}], "agreement": {"margin": 0.05, "all methods": {"on_each_member's_sign": {"agree": 19, "disagree": 0}, "on_each_pair's_order": {"agree": 156, "disagree": 7, "too_close_to_tell": 8}}, "PBE0-D3(BJ) against ωB97M-V": {"on_each_member's_sign": {"agree": 19, "disagree": 0}, "on_each_pair's_order": {"agree": 159, "disagree": 3, "too_close_to_tell": 9}, "mean_difference": 0.162, "mean_absolute_difference_as_percent_of_the_mean_size": 2.0, "mean_absolute_difference_in_changes_between_members_as_percent_of_their_mean_size": 12.6}, "r²SCAN-D4 against ωB97M-V": {"on_each_member's_sign": {"agree": 19, "disagree": 0}, "on_each_pair's_order": {"agree": 159, "disagree": 5, "too_close_to_tell": 7}, "mean_difference": 0.337, "mean_absolute_difference_as_percent_of_the_mean_size": 4.1, "mean_absolute_difference_in_changes_between_members_as_percent_of_their_mean_size": 19.4}, "B2GP-PLYP-D3(BJ) against ωB97M-V": {"on_each_member's_sign": {"agree": 19, "disagree": 0}, "on_each_pair's_order": {"agree": 162, "disagree": 4, "too_close_to_tell": 5}, "mean_difference": 0.297, "mean_absolute_difference_as_percent_of_the_mean_size": 3.8, "mean_absolute_difference_in_changes_between_members_as_percent_of_their_mean_size": 31.3}, "CCSD(T) against ωB97M-V": {"on_each_member's_sign": {"agree": 6, "disagree": 0}, "on_each_pair's_order": {"agree": 14, "disagree": 0, "too_close_to_tell": 1}, "mean_difference": 0.128, "mean_absolute_difference_as_percent_of_the_mean_size": 1.7, "mean_absolute_difference_in_changes_between_members_as_percent_of_their_mean_size": 19.5}}}, {"quantity": "the threshold at 0 K of dissociative attachment, with the electron on what remains, in eV", "methods_and_checks": ["A threshold is the least energy that an electron has to bring for the parts at rest, with no barrier or resonance calculated, and a negative one means that the step gives out energy. Single points in PySCF, in a triple-zeta basis with diffuse functions (quadruple zeta for CCSD(T)), on ωB97X-D3(BJ) structures, with a shared spin–orbit shift and, unless the value is vertical, zero-point energy. A member may never have been made. Each ion has the lowest form that any start reached. Other isomers weren't searched for, and may lie lower. Thresholds of attachment aren't checked against measurements."], "members": [{"member": "e⁻ + RhCp(cod) → RhCp⁻ + cod (L = cod, 1,5-cyclooctadiene)", "ωB97M-V": 2.87, "PBE0-D3(BJ)": 2.98, "r²SCAN-D4": 3.14, "B2GP-PLYP-D3(BJ)": 3.57}, {"member": "e⁻ + RhCp(chd) → RhCp⁻ + chd (L = chd, 1,3-cyclohexadiene)", "ωB97M-V": 2.61, "PBE0-D3(BJ)": 2.71, "r²SCAN-D4": 2.81, "B2GP-PLYP-D3(BJ)": 3.26}, {"member": "e⁻ + RhCp(C4H6) → RhCp⁻ + 1,3-C4H6 (L = C4H6, butadiene)", "ωB97M-V": 2.55, "PBE0-D3(BJ)": 2.65, "r²SCAN-D4": 2.74, "B2GP-PLYP-D3(BJ)": 3.14}, {"member": "e⁻ + RhCp(C2H4) → RhCp⁻ + C2H4 (L = C2H4, ethylene)", "ωB97M-V": 1.15, "PBE0-D3(BJ)": 1.22, "r²SCAN-D4": 1.28, "B2GP-PLYP-D3(BJ)": 1.51, "CCSD(T)": 1.25}, {"member": "e⁻ + RhCp(vtms) → RhCp⁻ + SiMe3(vinyl) (L = vtms, vinyltrimethylsilane)", "note": "RhCp(vtms) has 1 further Rh–C contact at a bonding distance (2.47 Å) and 1 further Rh–H contact at a bonding distance (1.88 Å).", "ωB97M-V": 1.6, "PBE0-D3(BJ)": 1.67, "r²SCAN-D4": 1.75, "B2GP-PLYP-D3(BJ)": 2.07}, {"member": "e⁻ + RhCp(C2Me2) → RhCp⁻ + MeC≡CMe (L = C2Me2, 2-butyne)", "ωB97M-V": 1.79, "PBE0-D3(BJ)": 1.96, "r²SCAN-D4": 2.11, "B2GP-PLYP-D3(BJ)": 2.35}, {"member": "e⁻ + RhCp(CO) → RhCp⁻ + CO (L = CO, carbonyl)", "note": "The methods disagree on the spin of RhCp(CO): the triplet is lower in r²SCAN-D4, by up to 0.03 eV. The relaxed RhCp(CO) is taken as the singlet in every method.", "ωB97M-V": 1.19, "PBE0-D3(BJ)": 1.39, "r²SCAN-D4": 1.54, "B2GP-PLYP-D3(BJ)": 1.66, "CCSD(T)": 1.29}, {"member": "e⁻ + RhCp(N2) → RhCp⁻ + N2 (L = N2, dinitrogen)", "note": "The singlet of RhCp(N2) lies too close to its triplet to be sure of its spin.", "ωB97M-V": 0.13, "PBE0-D3(BJ)": 0.29, "r²SCAN-D4": 0.43, "B2GP-PLYP-D3(BJ)": 0.29, "CCSD(T)": 0.1}, {"member": "e⁻ + RhCp(CNMe) → RhCp⁻ + CNMe (L = CNMe, methyl isocyanide)", "note": "The singlet of RhCp(CNMe) lies too close to its triplet to be sure of its spin.", "ωB97M-V": 1.17, "PBE0-D3(BJ)": 1.36, "r²SCAN-D4": 1.49, "B2GP-PLYP-D3(BJ)": 1.4}, {"member": "e⁻ + RhCp(PF3) → RhCp⁻ + PF3 (L = PF3, trifluorophosphine)", "note": "The methods disagree on the spin of RhCp(PF3): the triplet is lower in PBE0-D3(BJ) and r²SCAN-D4, by up to 0.07 eV. The relaxed RhCp(PF3) is taken as the singlet in every method.", "ωB97M-V": 1.25, "PBE0-D3(BJ)": 1.3, "r²SCAN-D4": 1.39, "B2GP-PLYP-D3(BJ)": 1.67}, {"member": "e⁻ + RhCp(PH3) → RhCp⁻ + PH3 (L = PH3, phosphine)", "note": "The singlet of RhCp(PH3) lies too close to its triplet to be sure of its spin.", "ωB97M-V": 0.89, "PBE0-D3(BJ)": 0.98, "r²SCAN-D4": 1.03, "B2GP-PLYP-D3(BJ)": 1.07, "CCSD(T)": 0.88}, {"member": "e⁻ + RhCp(PMe3) → RhCp⁻ + PMe3 (L = PMe3, trimethylphosphine)", "note": "The singlet of RhCp(PMe3) lies too close to its triplet to be sure of its spin.", "ωB97M-V": 1.32, "PBE0-D3(BJ)": 1.39, "r²SCAN-D4": 1.45, "B2GP-PLYP-D3(BJ)": 1.52}, {"member": "e⁻ + RhCp(NH3) → RhCp⁻ + NH3 (L = NH3, ammine)", "ωB97M-V": 0.48, "PBE0-D3(BJ)": 0.42, "r²SCAN-D4": 0.39, "B2GP-PLYP-D3(BJ)": 0.48, "CCSD(T)": 0.4}, {"member": "e⁻ + RhCp(NMe3) → RhCp⁻ + NMe3 (L = NMe3, trimethylamine)", "ωB97M-V": 0.6, "PBE0-D3(BJ)": 0.49, "r²SCAN-D4": 0.52, "B2GP-PLYP-D3(BJ)": 0.64}, {"member": "e⁻ + RhCp(py) → RhCp⁻ + pyridine (L = py, pyridine)", "note": "RhCp(py) has 4 further Rh–C contacts at a bonding distance (2.09, 2.10, 2.12 Å).", "ωB97M-V": 1.38, "PBE0-D3(BJ)": 1.41, "r²SCAN-D4": 1.51, "B2GP-PLYP-D3(BJ)": 1.95}, {"member": "e⁻ + RhCp(NCMe) → RhCp⁻ + MeCN (L = NCMe, acetonitrile)", "note": "RhCp(NCMe) has 1 further Rh–C contact at a bonding distance (1.96 Å).", "ωB97M-V": 0.81, "PBE0-D3(BJ)": 0.96, "r²SCAN-D4": 1.13, "B2GP-PLYP-D3(BJ)": 1.29}, {"member": "e⁻ + RhCp(OH2) → RhCp⁻ + H2O (L = OH2, aqua)", "ωB97M-V": 0.03, "PBE0-D3(BJ)": -0.09, "r²SCAN-D4": -0.1, "B2GP-PLYP-D3(BJ)": -0.05, "CCSD(T)": -0.12}, {"member": "e⁻ + RhCp(thf) → RhCp⁻ + THF (L = thf, tetrahydrofuran)", "ωB97M-V": 0.25, "PBE0-D3(BJ)": 0.1, "r²SCAN-D4": 0.12, "B2GP-PLYP-D3(BJ)": 0.22}, {"member": "e⁻ + RhCp(SMe2) → RhCp⁻ + Me2S (L = SMe2, dimethyl sulfide)", "note": "The methods disagree on the spin of RhCp(SMe2): the singlet is lower in B2GP-PLYP-D3(BJ), by up to 0.13 eV. The relaxed RhCp(SMe2) is taken as the triplet in every method.", "ωB97M-V": 0.71, "PBE0-D3(BJ)": 0.74, "r²SCAN-D4": 0.77, "B2GP-PLYP-D3(BJ)": 0.82}], "agreement": {"margin": 0.05, "all methods": {"on_each_member's_sign": {"agree": 18, "disagree": 0, "too_close_to_tell": 1}, "on_each_pair's_order": {"agree": 156, "disagree": 7, "too_close_to_tell": 8}}, "PBE0-D3(BJ) against ωB97M-V": {"on_each_member's_sign": {"agree": 18, "disagree": 0, "too_close_to_tell": 1}, "on_each_pair's_order": {"agree": 159, "disagree": 3, "too_close_to_tell": 9}, "mean_difference": 0.0605, "mean_absolute_difference_as_percent_of_the_mean_size": 8.9, "mean_absolute_difference_in_changes_between_members_as_percent_of_their_mean_size": 12.7}, "r²SCAN-D4 against ωB97M-V": {"on_each_member's_sign": {"agree": 18, "disagree": 0, "too_close_to_tell": 1}, "on_each_pair's_order": {"agree": 159, "disagree": 5, "too_close_to_tell": 7}, "mean_difference": 0.143, "mean_absolute_difference_as_percent_of_the_mean_size": 15.7, "mean_absolute_difference_in_changes_between_members_as_percent_of_their_mean_size": 19.3}, "B2GP-PLYP-D3(BJ) against ωB97M-V": {"on_each_member's_sign": {"agree": 18, "disagree": 0, "too_close_to_tell": 1}, "on_each_pair's_order": {"agree": 162, "disagree": 4, "too_close_to_tell": 5}, "mean_difference": 0.32, "mean_absolute_difference_as_percent_of_the_mean_size": 27.7, "mean_absolute_difference_in_changes_between_members_as_percent_of_their_mean_size": 31.4}, "CCSD(T) against ωB97M-V": {"on_each_member's_sign": {"agree": 5, "disagree": 0, "too_close_to_tell": 1}, "on_each_pair's_order": {"agree": 14, "disagree": 0, "too_close_to_tell": 1}, "mean_difference": -0.0117, "mean_absolute_difference_as_percent_of_the_mean_size": 12.1, "mean_absolute_difference_in_changes_between_members_as_percent_of_their_mean_size": 19.5}}}, {"quantity": "the threshold at 0 K of dissociative attachment, with the electron on what is lost, in eV", "methods_and_checks": ["A threshold is the least energy that an electron has to bring for the parts at rest, with no barrier or resonance calculated, and a negative one means that the step gives out energy. Single points in PySCF, in a triple-zeta basis with diffuse functions (quadruple zeta for CCSD(T)), on ωB97X-D3(BJ) structures, with a shared spin–orbit shift and, unless the value is vertical, zero-point energy. A member may never have been made. Each ion has the lowest form that any start reached. Other isomers weren't searched for, and may lie lower. Thresholds of attachment aren't checked against measurements."], "members": [{"member": "e⁻ + RhCp(CNMe) → RhCp + CNMe⁻ (as loosely held pieces) (L = CNMe, methyl isocyanide)", "note": "CNMe⁻ has 1 stretched or broken N–C bond (3.40 Å). Without the long bond, its pieces are CN (Hirshfeld charge -0.92) and CH3 (Hirshfeld charge -0.08). So this value isn't comparable with an intact ion's. The singlet of RhCp(CNMe) lies too close to its triplet to be sure of its spin.", "ωB97M-V": 1.9, "PBE0-D3(BJ)": 2.31, "r²SCAN-D4": 2.37, "B2GP-PLYP-D3(BJ)": 2.2}, {"member": "e⁻ + RhCp(PF3) → RhCp + PF3⁻ (L = PF3, trifluorophosphine)", "note": "The methods disagree on the spin of RhCp(PF3): the triplet is lower in PBE0-D3(BJ) and r²SCAN-D4, by up to 0.07 eV. The relaxed RhCp(PF3) is taken as the singlet in every method.", "ωB97M-V": 2.12, "PBE0-D3(BJ)": 2.13, "r²SCAN-D4": 2.34, "B2GP-PLYP-D3(BJ)": 2.64}], "agreement": {"margin": 0.05, "all methods": {"on_each_member's_sign": {"agree": 2, "disagree": 0}, "on_each_pair's_order": {"agree": 0, "disagree": 1}}, "PBE0-D3(BJ) against ωB97M-V": {"on_each_member's_sign": {"agree": 2, "disagree": 0}, "on_each_pair's_order": {"agree": 0, "disagree": 1}, "mean_difference": 0.21, "mean_absolute_difference_as_percent_of_the_mean_size": 10.4, "mean_absolute_difference_in_changes_between_members_as_percent_of_their_mean_size": 181.8}, "r²SCAN-D4 against ωB97M-V": {"on_each_member's_sign": {"agree": 2, "disagree": 0}, "on_each_pair's_order": {"agree": 0, "disagree": 0, "too_close_to_tell": 1}, "mean_difference": 0.345, "mean_absolute_difference_as_percent_of_the_mean_size": 17.2, "mean_absolute_difference_in_changes_between_members_as_percent_of_their_mean_size": 113.6}, "B2GP-PLYP-D3(BJ) against ωB97M-V": {"on_each_member's_sign": {"agree": 2, "disagree": 0}, "on_each_pair's_order": {"agree": 1, "disagree": 0}, "mean_difference": 0.41, "mean_absolute_difference_as_percent_of_the_mean_size": 20.4, "mean_absolute_difference_in_changes_between_members_as_percent_of_their_mean_size": 100.0}}}]}